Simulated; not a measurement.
{"formula": "Cd3Al2Si3O12", "space_group": "Ia-3d", "property": "effective masses", "method": {"name": "r²SCAN without spin–orbit coupling or phonons, as the bare bands' conductivity masses, averaged over each edge's carriers at 300 K", "program": "The DFT code and BoltzTraP2 26.3.1", "known_error": "We have no test on bands as narrow as its holes', whose masses depend strongly on the functional, and whose real carriers often hop as small polarons, while in our tests the electrons' masses of 12 semiconductors were 8% off HSE06's."}, "notes": ["The distance to the next band is the least at one k-point, among the states within 0.1 eV of the edge.", "Coordinates of k are in the reciprocal axes of the conventional cell.", "The remaining notes are on the crystal's structure and ground state.", "The gap in r²SCAN is typically 20 to 30% too narrow, by our tests."], "structure": {"cell": {"a": 11.824}, "sites": [["Cd", "24c", 0.125, 0, 0.25], ["Al", "16a", 0, 0, 0], ["Si", "24d", 0.375, 0, 0.25], ["O", "96h", 0.0379, 0.0446, 0.651]], "relaxed_in": "r²SCAN", "starting_structure": "a calculated one from the Materials Project"}, "values": {"electron_mass_mₑ": 0.38, "electron_density_of_states_mass_mₑ": 0.37, "effective_density_of_conduction_states_at_300_K_per_cm3": 5.6e+18, "conduction_bottom_at": "Γ", "distance_to_the_next_conduction_band_eV": 2.02, "hole_mass_mₑ": 12, "hole_density_of_states_mass_mₑ": 17, "effective_density_of_valence_states_at_300_K_per_cm3": 1.8e+21, "valence_top_at": "near k = (0.67, 0.26, 0.26)", "distance_to_the_next_valence_band_eV": 0.0}, "ground_state": {"method": "r²SCAN", "program": "dft", "energy_above_hull_meV_per_atom": 0, "magnetic_order": "none"}, "run_times": {"this_property": ["r²SCAN single point with band energies, 8 runs (80 atoms, 3×3×3 k-mesh): from 10 s (bands at 8 k-points) to 5.2 min (bands at 320 k-points) on 16 vCPUs, summing to 11 min.", "BoltzTraP2, band interpolation and Boltzmann transport (80 atoms, 18 bands, 113 irreducible k-points): 6 s on 4 vCPUs (AMD EPYC).", "Together these used 3.0 vCPU-hours."]}}